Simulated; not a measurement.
{"formula": "YbS", "space_group": "Fm-3m", "property": "the elastic constants, and the bulk, shear and Young's moduli", "method": {"name": "small strains, starting from the crystal as relaxed in SCAN", "program": "VASP 6.6.1", "run_in": "SCAN", "as_run": ["VASP strained the relaxed crystal, in SCAN."], "in_general": "The cell is strained slightly along each independent direction, its atoms are relaxed, and the elastic constants are read from the stresses, in the ground state's own method and magnetic order. The moduli are Hill's means for a dense polycrystal at 0 K. They say how a perfect crystal gives at first, and nothing of when it yields or breaks. Our DFT code, VASP or ABINIT gives the forces and stresses, and our own scripts fit the constants to them. Outside our DFT code they also relax the atoms, and they correct VASP's stress for its cutoff."}, "notes": ["VASP strained the relaxed crystal, in SCAN."], "structure": {"cell": {"a": 5.522}, "sites": [["Yb", "4a", 0, 0, 0], ["S", "4b", 0.5, 0.5, 0.5]], "relaxed_in": "SCAN", "starting_structure": "a measured one from the Crystallography Open Database"}, "values": {"bulk_modulus_in_GPa": 73, "shear_modulus_in_GPa": 56, "Young's_modulus_in_GPa": 133}, "notes_on_the_results": {"notes": ["Elastic constants in GPa (atoms relaxed under strains of about 2%): C₁₁ = 191, C₁₂ = 14.7, C₄₄ = 40.6.", "A polycrystal, by Hill's mean: bulk modulus 73.4 GPa, shear modulus 55.7 GPa, Young's modulus 133 GPa, Poisson's ratio 0.20."]}, "run_times": {"this_calculation": ["The learned potential PET-OMat, finite-difference Hessian to precondition DFT's relaxation, 2 runs (2 atoms): 1 s each on 4 vCPUs (Intel Xeon).", "VASP, SCAN relaxation in a fixed cell for the elastic constants, 2 runs (2 atoms, 21×21×21 k-mesh, 1 step): 11 min each on 16 vCPUs.", "Together these used 5.9 vCPU-hours."]}}